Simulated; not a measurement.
{"formula": "TaCoIrPt", "space_group": "Pmmm", "property": "electric field gradients and quadrupole couplings", "method": {"name": "r²SCAN", "program": "dft", "known_error": "These runs use the DFT code's usual PAW data, as the ground state did."}, "notes": ["The gradients are for atoms at rest. Vzz is the tensor's principal value of largest size. A coupling is the size of eQVzz/h, for the isotope's tabulated quadrupole moment Q (Stone, IAEA, INDC(NDS)-0833, 2021).", "Spin–orbit coupling is left out, which can move the gradients at and beside Ta, Ir and Pt. In our tests it moved some heavy elements' by next to nothing, and Bi's in Bi₂Se₃ by over half.", "We haven't compared a gradient at Pt with measurement, so the known error doesn't cover it.", "The gradients are those of the magnetic state, whose order, uneven filling of the orbitals or slight distortion can give a site a gradient or an asymmetry that the structure's symmetry forbids. Where it makes a site's atoms differ, the largest is given. An NQR line leaves out the hyperfine field of that order, which would split it.", "The remaining notes are on the crystal's structure and ground state.", "r²SCAN puts the magnetic metals Cr, Fe and Co too low in energy beside many of their compounds, so one that has been made can seem unstable, most of all where that element is among its competing phases.", "r²SCAN can give a metal moments that are too large, or that the real one lacks, and can choose the wrong order."], "caution": "Some of these results are doubtful; see the notes after them.", "values": {"sites": {"Ta": {"Vzz_1e21_V_per_m2": -5.71, "asymmetry": 0.85, "isotope": "181Ta", "quadrupole_coupling_size_MHz": 438, "highest_NQR_line_MHz": 86.6}, "Co": {"Vzz_1e21_V_per_m2": -1.92, "asymmetry": 0.79, "isotope": "59Co", "quadrupole_coupling_size_MHz": 19.5, "highest_NQR_line_MHz": 3.9}, "Ir": {"Vzz_1e21_V_per_m2": 4.93, "asymmetry": 0.44, "Vzz_axis": "along b", "isotope": "191Ir", "quadrupole_coupling_size_MHz": 97.3, "highest_NQR_line_MHz": 50.2}, "Pt": {"Vzz_1e21_V_per_m2": -8.76, "asymmetry": 0.8}}}, "structure": {"cell": {"a": 3.82, "b": 3.815, "c": 3.928}, "sites": [["Ta", "1a", 0, 0, 0], ["Co", "1d", 0.5, 0, 0.5], ["Ir", "1f", 0.5, 0.5, 0], ["Pt", "1g", 0, 0.5, 0.5]], "relaxed_in": "r²SCAN", "starting_structure": "a calculated one from the Alexandria database"}, "ground_state": {"method": "r²SCAN", "program": "dft", "energy_above_hull_meV_per_atom": 25, "magnetic_order": "antiferromagnetic"}, "notes_on_the_results": {"notes": ["By Löwdin's projections in the DFT code, Ir's d orbitals hold 8.01 electrons, and dxy + dx²−y² − (dxz + dyz)/2 − dz² is −0.04, with z along the axis of Vzz. These counts move charge from anions to cations, so they compare only between sites with like neighbours, and to about 0.03 electron. A positive imbalance makes Vzz more positive, but uneven p orbitals, which aren't counted, often outweigh it.", "The gradient at Pt is what is left of large parts that cancel.", "The gradient at Ir is less sure than the known error says.", "At Ta, Co and Pt, a coarser mesh of k-points may change the gradient by up to a quarter, or by 0.04 × 10²¹ V/m² where it is small.", "Where the asymmetry is near 1, Vzz's sign and axis say little."]}, "run_times": {"this_property": ["r²SCAN single point with electric field gradients (8 atoms, 3,564 k-points, spin-polarised): 2.7 min on 16 vCPUs (Intel Xeon).", "r²SCAN single point with electric field gradients on a coarser k-mesh as a check (8 atoms, 1,584 k-points, spin-polarised): 33 s on 16 vCPUs (Intel Xeon).", "r²SCAN single point (8 atoms, 800 k-points, spin-polarised): 28 s on 16 vCPUs (AMD EPYC).", "Together these used 59 vCPU-minutes."]}}